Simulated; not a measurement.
{"material": "amorphous SiO₂/largely crystalline HfO₂ with an oxide layer of 75% Ta and 25% Be", "family": "dipole layers between amorphous silica and largely crystalline hafnia", "design": {"dopant": "Ta", "codopant": "Be", "share": 25}, "added_cations_1e14_per_cm2": {"Be": 1.81, "Ta": 5.44}, "method": "Learned potentials made this structure. NEP89 quenched the two films, and PET-MAD relaxed them, and then, with every mass set to 25 u, melted the middle of the stack at 5000 K, held it at 3200 K for 4.5 ps, cooled it to 1400 K in 9 ps and then to 100 K, and relaxed it. r²SCAN at 500 eV (PAW, Γ point, dipole correction) then relaxed it for up to 12 steps, towards 0.12 eV/Å. Atoms tagged 0 stayed where the potentials put them, and those tagged 2 moved as one body. The undoped stacks' and crystalline oxides' values were calculated beforehand in the DFT code, with the same PAW files. A threshold shift is the vacuum step of a blank, which is the same stack with a layer of HfO₂, less this stack's.", "check_against_measurements": "This method missed its check: for six elements, differences between mean shifts were 0.32 V off, where 0.25 was allowed and predicting no change gives 0.44. That supports a large change's direction, and not its size. The other quantities are unchecked. No measured shift was compared for Be.", "limits": "There is no silicon channel, gate metal or fixed charge, and the layer was put at the interface by hand. The potentials have no explicit long-range electrostatics. PET-MAD's energies favour large dipoles more than r²SCAN's do, so it probably exaggerates differences between layers. The slab's free faces can set its gap. The melt's height is fixed by an assumed volume for each oxide, which the added thickness mostly repeats.", "note": "This is one small glass. Its step scatters from glass to glass by 0.6 to 1.2 V, depending on the layer, so only the mean of many is a prediction. A state's shares are as the DFT code divides it among the atoms, and another division would give other shares.", "zero_of_the_shifts": "The blank only adds HfO₂ to HfO₂, which should shift nothing, yet its vacuum step lies 0.26 ± 0.05 V from that of the stack with no layer, for an unknown cause. So the zero of these shifts is unsure by about that much, and those from the blank were mostly more negative than the measured ones. This layer's mean shift is negative from the blank and positive from the stack with no layer, so the calculation doesn't show which way it moves a threshold.", "threshold_shift_of_all_cells_V": {"mean": -0.051, "standard_error": 0.069, "cells": 128, "mean_from_the_stack_with_no_layer": 0.214}, "r2SCAN": {"vacuum_step_hafnia_less_silica_eV": -2.131, "slab_gap_eV": 2.646, "highest_filled_state_shares": {"O": 0.95, "Si": 0.04, "Hf": 0.0, "Ta": 0.0, "Be": 0.01}, "lowest_empty_state_shares": {"O": 0.34, "Si": 0.0, "Hf": 0.12, "Ta": 0.53, "Be": 0.0}, "threshold_shift_V": 0.793, "largest_force_left_eV_per_angstrom": 0.72, "dopants": {"Be": {"effective_coordination_number": 3.23, "oxygen_bond_angstrom": 1.583, "share_of_its_oxygens_on_Si": 0.71, "share_of_its_oxygens_on_Hf": 0.29}, "Ta": {"effective_coordination_number": 5.13, "oxygen_bond_angstrom": 1.95, "share_of_its_oxygens_on_Si": 0.33, "share_of_its_oxygens_on_Hf": 0.7}}, "Si_O_Si_bridges": 38, "oxygens_on_one_Si": 21, "O_O_bonds": 0}, "structure_from_the_learned_potentials": {"cell_angstrom": [10.5, 10.5, 29.0], "elements": "O Si O O O O Si O O O Si O O O Si O O Si O Si O Si O O O Si O Si Si O Si Si O O O O Si O O O O O Si O O O O O Si Si Si Si O O O O O O O O Si O O Si Si Si O O Si O Si O Hf O O O Hf Hf Hf O O O Hf Hf O O O Hf Hf O O Hf O O O O Hf O O Hf Hf Hf O O O O O O Hf O Hf O O O O O Hf O Hf Hf O Hf O Hf O O O O O O Hf O Hf O O O O O Hf Hf O O O O O O Ta O O Be Ta O Ta O Ta O Be O O O O O Ta O O O Ta O O", "tags": "1010111101100101101110101000101111011100001000010010101001000001011011002222222111221221121211111221122211222111212121212121212122112212121112111111111111111111111111111", "positions_angstrom": [[6.096, 2.12, 11.01], [9.276, 6.598, 8.735], [1.332, 2.175, 14.441], [2.996, 5.014, 5.018], [8.325, 0.729, 10.982], [8.89, 8.129, 11.748], [7.899, 2.271, 14.463], [10.091, 9.578, 9.908], [1.563, 6.036, 6.749], [8.681, 6.106, 10.19], [1.69, 9.583, 12.184], [9.256, 2.443, 7.303], [2.486, 1.594, 8.743], [6.019, 9.625, 16.49], [8.118, 1.306, 7.192], [5.771, 10.236, 10.306], [6.529, 6.622, 11.755], [5.619, 5.34, 8.289], [4.202, 3.191, 12.655], [4.274, 9.523, 10.329], [9.63, 0.781, 18.299], [3.418, 9.474, 7.272], [2.816, 7.171, 15.856], [8.483, 7.932, 8.217], [5.112, 0.955, 13.347], [4.455, 5.193, 5.721], [5.246, 6.572, 5.359], [1.819, 4.564, 6.086], [5.609, 2.278, 12.543], [4.248, 5.209, 7.379], [1.658, 6.018, 15.907], [1.365, 2.488, 9.496], [1.137, 9.408, 16.835], [0.12, 1.735, 10.118], [0.328, 7.123, 8.682], [4.567, 7.926, 10.546], [9.946, 0.398, 10.76], [2.263, 3.427, 10.555], [0.644, 3.569, 8.59], [4.739, 2.2, 7.435], [10.146, 8.079, 6.308], [4.772, 8.794, 6.697], [8.178, 6.736, 11.637], [6.522, 4.073, 7.77], [7.016, 1.912, 6.158], [3.622, 9.763, 8.875], [6.17, 6.789, 7.817], [3.151, 9.988, 11.432], [5.922, 2.996, 6.679], [5.887, 7.631, 6.444], [6.914, 0.923, 10.175], [8.675, 8.676, 6.791], [2.061, 6.258, 19.747], [8.685, 10.321, 6.84], [3.794, 5.807, 11.867], [0.257, 4.085, 5.983], [2.465, 3.141, 6.607], [10.102, 4.307, 15.186], [2.119, 8.528, 7.126], [7.323, 1.287, 8.606], [10.026, 3.853, 7.436], [3.101, 0.407, 6.539], [5.366, 3.873, 5.419], [5.084, 6.495, 11.026], [0.922, 7.451, 7.188], [0.184, 3.231, 14.07], [6.77, 2.922, 13.454], [9.201, 5.213, 7.836], [0.626, 5.951, 18.977], [5.286, 5.376, 9.853], [3.167, 1.871, 7.287], [7.318, 8.254, 5.954], [10.021, 2.437, 22.452], [8.666, 9.441, 23.913], [3.415, 5.937, 23.922], [8.665, 5.937, 23.914], [10.033, 5.936, 22.445], [7.364, 4.185, 23.551], [10.033, 9.438, 22.444], [1.247, 4.324, 18.867], [1.898, 9.637, 13.796], [4.633, 2.58, 20.256], [2.119, 7.687, 23.552], [7.37, 7.688, 23.544], [1.424, 2.21, 16.932], [8.607, 0.701, 21.962], [6.216, 2.439, 23.98], [3.093, 2.869, 16.276], [8.408, 7.932, 19.662], [3.357, 4.18, 21.971], [9.318, 2.445, 13.617], [2.111, 0.689, 23.559], [4.134, 8.325, 17.989], [1.988, 9.08, 19.751], [10.03, 5.519, 20.219], [7.208, 9.563, 20.091], [5.775, 9.644, 18.639], [0.963, 2.437, 23.982], [5.886, 4.185, 22.167], [8.292, 9.715, 16.008], [3.06, 4.219, 19.854], [4.781, 5.938, 22.45], [0.637, 4.185, 22.169], [6.225, 5.942, 23.972], [0.463, 0.22, 12.051], [3.851, 3.542, 18.051], [3.37, 7.69, 21.968], [5.885, 0.691, 22.168], [4.769, 2.439, 22.459], [4.34, 0.735, 18.463], [2.987, 0.556, 19.932], [6.427, 4.11, 18.158], [6.226, 9.436, 23.974], [7.992, 2.984, 15.865], [5.896, 7.689, 22.156], [9.712, 2.441, 20.362], [7.364, 0.69, 23.551], [6.681, 7.813, 18.34], [4.78, 9.439, 22.452], [1.274, 0.247, 15.244], [3.407, 2.44, 23.94], [3.446, 7.664, 19.886], [8.608, 4.178, 21.963], [0.497, 2.432, 18.698], [0.974, 5.941, 23.976], [1.388, 0.593, 18.816], [3.415, 9.44, 23.924], [4.533, 9.438, 20.341], [0.637, 0.692, 22.168], [3.356, 0.701, 21.973], [6.819, 5.947, 17.55], [4.472, 5.89, 20.279], [2.112, 4.184, 23.558], [8.658, 2.439, 23.931], [9.791, 0.15, 15.33], [0.648, 7.688, 22.159], [6.842, 0.869, 18.281], [8.621, 7.69, 21.958], [8.346, 0.791, 19.835], [8.427, 4.121, 19.783], [9.726, 9.586, 20.316], [0.973, 9.435, 23.975], [5.21, 2.103, 16.359], [5.562, 6.545, 16.066], [1.12, 8.207, 11.621], [4.49, 9.183, 14.683], [5.614, 2.413, 18.572], [8.887, 8.999, 17.805], [8.664, 5.868, 13.015], [9.003, 3.942, 16.465], [9.272, 6.285, 14.738], [8.515, 7.968, 15.045], [2.775, 4.235, 12.107], [9.34, 3.706, 18.036], [5.157, 0.498, 15.191], [10.406, 7.527, 18.981], [10.229, 8.474, 11.0], [1.095, 4.181, 12.979], [0.84, 6.087, 17.288], [7.255, 0.743, 14.851], [2.485, 4.657, 15.562], [7.153, 2.523, 19.976], [0.335, 9.5, 18.507], [3.292, 0.868, 15.552], [0.608, 6.614, 14.765], [7.709, 5.979, 19.436], [4.432, 7.996, 16.121], [8.36, 5.605, 16.336], [2.094, 2.422, 20.149]]}, "structure_after_r2SCAN": {"cell_angstrom": [10.5, 10.5, 29.0], "elements": "O Si O O O O Si O O O Si O O O Si O O Si O Si O Si O O O Si O Si Si O Si Si O O O O Si O O O O O Si O O O O O Si Si Si Si O O O O O O O O Si O O Si Si Si O O Si O Si O Hf O O O Hf Hf Hf O O O Hf Hf O O O Hf Hf O O Hf O O O O Hf O O Hf Hf Hf O O O O O O Hf O Hf O O O O O Hf O Hf Hf O Hf O Hf O O O O O O Hf O Hf O O O O O Hf Hf O O O O O O Ta O O Be Ta O Ta O Ta O Be O O O O O Ta O O O Ta O O", "tags": "1010111101100101101110101000101111011100001000010010101001000001011011002222222111221221121211111221122211222111212121212121212122112212121112111111111111111111111111111", "positions_angstrom": [[6.282, 2.344, 10.785], [9.276, 6.598, 8.735], [1.813, 2.488, 13.715], [2.996, 5.014, 5.018], [8.429, 0.816, 10.972], [8.995, 8.271, 11.398], [8.272, 2.591, 14.177], [10.286, 9.868, 9.758], [1.563, 6.036, 6.749], [8.689, 6.075, 10.165], [1.813, 9.582, 12.04], [9.256, 2.443, 7.303], [2.486, 1.594, 8.743], [6.673, 9.655, 16.001], [8.118, 1.306, 7.192], [5.84, 10.322, 10.297], [6.64, 6.744, 11.752], [5.619, 5.34, 8.289], [4.491, 3.18, 12.726], [4.363, 9.581, 10.292], [10.348, 0.878, 17.685], [3.418, 9.474, 7.272], [3.533, 7.194, 15.384], [8.483, 7.932, 8.217], [5.833, 0.945, 12.915], [4.455, 5.193, 5.721], [5.246, 6.572, 5.359], [1.819, 4.564, 6.086], [5.925, 2.464, 12.343], [4.248, 5.209, 7.379], [2.298, 6.13, 15.337], [1.482, 2.596, 9.545], [1.915, 9.727, 16.369], [0.322, 1.962, 10.433], [0.328, 7.123, 8.682], [4.648, 7.979, 10.549], [10.071, 0.551, 10.79], [2.548, 3.47, 10.536], [0.644, 3.569, 8.59], [4.739, 2.2, 7.435], [10.146, 8.079, 6.308], [4.772, 8.794, 6.697], [8.28, 6.88, 11.535], [6.522, 4.073, 7.77], [7.016, 1.912, 6.158], [3.622, 9.763, 8.875], [6.17, 6.789, 7.817], [3.247, 10.104, 11.353], [5.922, 2.996, 6.679], [5.887, 7.631, 6.444], [7.006, 0.983, 10.161], [8.675, 8.676, 6.791], [2.841, 6.325, 19.241], [8.685, 10.321, 6.84], [3.943, 5.795, 11.882], [0.257, 4.085, 5.983], [2.465, 3.141, 6.607], [10.654, 4.477, 14.898], [2.119, 8.528, 7.126], [7.323, 1.287, 8.606], [10.026, 3.853, 7.436], [3.101, 0.407, 6.539], [5.366, 3.873, 5.419], [5.19, 6.553, 11.024], [0.922, 7.451, 7.188], [0.512, 3.488, 13.64], [7.061, 3.176, 13.243], [9.201, 5.213, 7.836], [1.398, 6.022, 18.452], [5.378, 5.426, 9.864], [3.167, 1.871, 7.287], [7.318, 8.254, 5.954], [10.846, 2.521, 21.928], [9.492, 9.524, 23.389], [4.241, 6.02, 23.399], [9.491, 6.02, 23.39], [10.859, 6.019, 21.922], [8.19, 4.268, 23.028], [10.859, 9.522, 21.92], [2.068, 4.418, 18.264], [2.204, 9.594, 13.616], [5.408, 2.614, 19.708], [2.944, 7.77, 23.029], [8.196, 7.771, 23.02], [2.247, 2.251, 16.401], [9.433, 0.784, 21.438], [7.042, 2.522, 23.457], [3.872, 3.066, 15.727], [9.183, 8.023, 19.189], [4.183, 4.263, 21.448], [9.632, 2.714, 13.277], [2.937, 0.772, 23.036], [4.889, 8.364, 17.502], [2.788, 9.15, 19.17], [10.826, 5.538, 19.68], [7.975, 9.679, 19.6], [6.517, 9.724, 18.155], [1.789, 2.521, 23.458], [6.712, 4.268, 21.644], [9.01, 10.162, 15.799], [3.855, 4.335, 19.316], [5.607, 6.021, 21.926], [1.463, 4.268, 21.646], [7.051, 6.026, 23.448], [0.512, 0.146, 12.09], [4.643, 3.712, 17.509], [4.196, 7.773, 21.444], [6.711, 0.775, 21.644], [5.595, 2.522, 21.935], [5.077, 0.795, 17.942], [3.756, 0.692, 19.434], [7.2, 4.214, 17.848], [7.052, 9.519, 23.45], [8.407, 3.371, 15.545], [6.722, 7.772, 21.632], [10.494, 2.514, 19.832], [8.19, 0.773, 23.027], [7.419, 7.917, 17.921], [5.606, 9.522, 21.928], [1.877, 0.588, 14.792], [4.233, 2.524, 23.417], [4.216, 7.738, 19.38], [9.434, 4.262, 21.44], [1.246, 2.563, 18.164], [1.8, 6.024, 23.453], [1.984, 0.717, 18.597], [4.24, 9.524, 23.4], [5.303, 9.526, 19.837], [1.463, 0.775, 21.645], [4.182, 0.784, 21.449], [7.437, 6.074, 17.184], [5.292, 5.979, 19.734], [2.938, 4.268, 23.035], [9.483, 2.522, 23.408], [10.419, 0.613, 14.979], [1.474, 7.771, 21.635], [7.649, 0.896, 17.653], [9.446, 7.773, 21.435], [9.149, 0.854, 19.307], [9.14, 4.198, 19.29], [10.518, 9.688, 19.821], [1.799, 9.518, 23.451], [5.867, 2.203, 15.96], [6.303, 6.634, 15.581], [1.229, 8.26, 11.377], [5.02, 9.314, 14.251], [6.395, 2.479, 18.017], [9.662, 9.078, 17.412], [8.901, 6.169, 12.938], [9.613, 4.167, 16.074], [9.859, 6.64, 14.475], [9.302, 8.379, 14.796], [2.967, 4.21, 12.18], [10.068, 3.803, 17.569], [5.79, 0.552, 14.741], [11.191, 7.6, 18.522], [10.373, 8.621, 10.703], [1.112, 4.571, 12.538], [1.563, 6.19, 16.764], [7.817, 1.017, 14.582], [3.075, 4.757, 14.823], [7.927, 2.508, 19.444], [1.114, 9.576, 18.028], [3.962, 1.202, 14.832], [1.228, 6.776, 14.274], [8.471, 6.086, 19.019], [5.131, 8.06, 15.635], [9.073, 5.926, 16.102], [2.89, 2.573, 19.617]]}, "run_times": ["melt and quench of 2 cells with the learned potential PET-MAD, 64 runs (169 atoms): 2,091 to 5,476 s each on 4 vCPUs (AMD EPYC, Intel Xeon).", "r²SCAN relaxation, 128 runs (169 atoms): 141 to 1,250 s each on 16 vCPUs (AMD EPYC, Intel Xeon).", "HSE06 single point, 4 runs (169 atoms): 439 to 1,078 s each on 16 vCPUs (AMD EPYC, Intel Xeon)."]}